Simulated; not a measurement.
{"formula": "BaMg3Pt2", "space_group": "C2/m", "property": "orbital make-up of the electronic states", "method": {"name": "r²SCAN, with Löwdin's projections of the states", "program": "our DFT code", "known_error": "In our tests on 61 crystals, our DFT code and VASP agreed within 0.05 eV on a centre and 1 point on a share nine times in ten, but another choice of orbitals often changes a share by 10 to 60% of itself, and typically moves a centre by 0.1 eV, or by 0.3 for an early metal's d and 0.7 for a metal's p."}, "notes": ["Our DFT code projects the states on free atoms' orbitals, made orthogonal by Löwdin's method, and our own script averages over energy, so counts and shares are approximate.", "A shell's centre is the mean energy of the middle 80% of its filled states, over all its element's atoms, and its marks are the means around their 10% and 90% points. Its count includes its share of the bonds, so a formally empty shell has one too.", "Energies are from the Fermi level, and states are counted down to −12 eV, or −17 for Ba 5p. A shell may have gaps between its marks, so its centre is a mean and needn't be a level. Weight in a distant band can pull a mark far out, and the centre too.", "Densities of states are of both spins, and are converged to about 5%, except beside narrow peaks and in dips. Those at the Fermi level are averaged over about 0.1 eV, so beside a steep edge they take in its tail.", "The empty d shell of Ba is projected on for the shares, and not for the counts.", "The d shell of Ba is wide enough to take in part of the neighbours' states, so its weight at the Fermi level can be too high.", "These states are calculated without spin–orbit coupling, which would split Ba 5p and Pt 5d."], "caution": "Some of these results are doubtful; see the notes after them.", "structure": {"cell": {"a": 16.318, "b": 4.389, "c": 8.665, "beta": 115.83}, "sites": [["Ba", "4i", 0.1509, 0, 0.0753], ["Mg", "4i", 0.0342, 0, 0.3559], ["Mg", "4i", 0.32, 0, 0.5554], ["Mg", "4i", 0.4026, 0, 0.3146], ["Pt", "4i", 0.1798, 0, 0.6475], ["Pt", "4i", 0.4853, 0, 0.8341]], "relaxed_in": "r²SCAN", "starting_structure": "a calculated one from the Alexandria database"}, "values": {"filled_shells": {"Ba 5p": {"electrons_per_atom": 6.0, "centre_eV": -13.79, "lower_mark_eV": -13.9, "upper_mark_eV": -13.7}, "Pt 5d": {"electrons_per_atom": 9.5, "centre_eV": -3.13, "lower_mark_eV": -4.0, "upper_mark_eV": -2.3}}, "states_at_the_fermi_level_per_eV_per_atom": 0.32, "mean_states_per_eV_per_atom_in_ranges_from_the_fermi_level": {"−1.5 to 0 eV": 0.33, "−0.3 to 0 eV": 0.35, "0 to 0.3 eV": 0.42, "0 to 1.5 eV": 0.53}, "shares_at_the_fermi_level_percent": {"Ba 5d": 23, "Pt 5d": 14, "the rest": 62}, "states_at_the_fermi_level_per_eV_per_atom_of_its_element": {"Ba 5d": 0.45, "Pt 5d": 0.14}}, "ground_state": {"method": "r²SCAN", "program": "our DFT code", "energy_above_hull_meV_per_atom": 25, "magnetic_order": "none"}, "notes_on_the_results": {"notes": ["Within 1.5 eV of the Fermi level the density of states, per eV and atom and averaged over about 0.1 eV, is highest (0.67) at +1.05 eV. Within 1.5 eV of the Fermi level it is lowest (0.28) at −0.80 eV.", "The rest of the states lies in shells that aren't named, such as most elements' outer s, or in no orbital, as between the atoms. At the Fermi level it is so large that the named shells are a poor description. Most metals' empty p shells aren't projected on, so their neighbours' counts and shares take in part of that weight."]}, "run_times": {"this_property": ["Our DFT code, r²SCAN single point with density of states, 2 runs (12 atoms, 405 k-points, 2,304-point k-mesh for the density of states): 2.0 to 2.6 min each on 16 vCPUs (Intel Xeon).", "Of these, the runs added for the analysis of the shells (methods run: r²SCAN) used 31 vCPU-minutes.", "Of these, the runs added for the analysis of the Fermi level (methods run: r²SCAN) used 42 vCPU-minutes.", "A calculation may also rest on runs that weren't added for it."]}}